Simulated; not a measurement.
{"film": "amorphous In–Ga–Zn oxide (In:Ga:Zn = 3:1:1)", "defect": "one H in an oxygen vacancy", "method": "Plane-wave PAW DFT in VASP 6.6.1, with the potentials In_d, Ga_d_GW, Zn, O and H, at 450 eV, in a periodic amorphous cell of about 72 metal atoms, made self-consistent at the one k-point (¼, ¼, ¼). Each run begins with a rough one in PBEsol, which in a charged cell gives a BRMIX warning, as it starts from neutral atoms. Every run is a single point at a structure that r²SCAN relaxed in our DFT code, in a cell that a learned potential had quenched. A defect's structure is a minimum from a search about one site. It needn't be the lowest there, nor its charge the stable one. The cell has one defect for about 100 O, and a uniform background cancels any charge. Its O are matched to the perfect film's by the least movement, which also names any vacant site, and a distance from the defect is from the nearest of that site and its H. r²SCAN and LAK are meta-GGAs, and HSE06 is a screened hybrid. A shift is a core electron's binding energy, as XPS sees it, less its element's mean in the perfect cell. An initial-state shift has no hole, and is that of the depth of r²SCAN's 1s level, for the metals too. A shift with the hole comes from the cost in total energy of taking an electron from one atom's O 1s, In 3d, Ga 2p or Zn 2p shell and out of the cell, while the valence electrons relax, without spin, and the atoms and the other core electrons are held. That cost less the 1s level's depth is set against its mean over eight O, or two atoms of that metal, drawn at random from the perfect cell, and the difference is added to the initial-state shift. A defect's cell is aligned with the perfect one on the levels of the half of the atoms that lie furthest from the defect. The atoms described are any hydroxyl's O, the nearest metal to any H on metal and, where electrons are trapped, the nearby metal or pair of metals whose spheres gain most s electrons in r²SCAN. Beside an H, those must also match the metals that hold the electrons in our DFT code. If that leaves no O or no metal, the most changed one is added, which is that within 4 Å whose 1s level the defect moves most, up or down. In, Ga and Zn count as bonded to O within 2.65, 2.35 and 2.5 Å, and to H within 2.45, 2.2 and 2.25, and H to O within 1.3.", "film's_making": "The film is modelled by 8 cubic, periodic and stoichiometric cells of 168 atoms, with no surface and no hydrogen of their own. A learned potential cooled each from a melt, at 10 K/ps from 1,900 to 700 K, at no pressure. r²SCAN relaxed the cells to zero pressure, though a cube keeps a shear stress of about 1 GPa, and aged them: it put a vacancy (neutral, and +2) or a proton at each O, or a hydride beside each metal atom, relaxed, undid that and relaxed again, and kept any form that was over 0.04 eV lower with no O–O or metal–metal bond. A wider search can still find lower ones. A sputtered or ALD film isn't made so, and its structure may differ.", "known_errors": "An initial-state shift can have the wrong sign beside a defect: in our first 450 or so defects, r²SCAN's hole added 0.4 to 1.0 eV at a hydroxyl, and took 0.3 to 1.0 eV from a metal with trapped electrons, 0.2 ± 0.1 from a hydride's metal and 0.1 ± 0.2 from an O beside a vacancy. Beside a charged defect that was alone, with no free carriers, the shifts would be roughly 0.2 eV higher for each positive charge and lower for each negative one, which can be 100% of them, and that isn't added. The few drawn atoms leave the zero of the shifts with a hole unsure by about 0.04 eV, or 8% of a shift of 0.5 eV. In five defects' cells, a cutoff of 600 eV or four k-points moved r²SCAN's shifts by at most 0.01 eV, or 2% of their mean size. Between gases, such shifts were within about 5% of those of PySCF with all electrons, though each metal had only two or three gases. No larger cell was tried, and no second code has repeated a film.", "lab_check": "Against hydroxyls' measured O 1s shifts in eight crystalline hydroxides and oxyhydroxides, r²SCAN's were 14% (0.16 eV) off on average, mostly too small, which passes our bar of 25%. LAK's and HSE06's were 12% off. In amorphous InGaZnO₄, ZnGa₂O₄ and ZnAl₂O₄, seven separations of O 1s from a metal's line, less the same in that metal's own oxide, were 92% (0.23 eV) off in r²SCAN, which misses that bar, though the sources themselves scatter by 0.1 to 0.3 eV. The shifts of metal–metal bonds in GaSe and InSe had the right sign and were 33% too small, but are too few for a test. No shift at a vacancy or a hydride was checked.", "series": "XPS shifts: single H atoms in oxygen vacancies in amorphous In–Ga–Zn oxide (In:Ga:Zn = 3:1:1)", "cell": {"name": "cell 1, site 112", "atoms_with_no_defect": "In42 Ga14 Zn14 O98", "side_Å": 13.01, "film's_density_g/cm³": 6.27}, "charge": "−1", "hydrogen_is": "H on metal", "metals_about_the_vacant_site_in_the_perfect_film": "In2Ga", "atoms_within_4_Å_of_the_defect_or_described_below,_by_their_numbers_in_this_cell,_xyz_in_Å": "the vacant site: -0.33 -0.24 0.38; H 167: 0.00 0.00 0.00; Ga 52: -0.65 0.54 -1.35; In 41: 1.19 0.63 1.67; In 12: -2.54 -1.29 0.58; O 87: 2.43 0.83 0.00; O 131: -0.04 2.33 -1.43; O 108: 0.00 -0.14 3.25; O 129: -2.32 1.30 -1.20; O 151: 1.46 -2.44 -0.73; O 147: 2.00 -1.37 1.76; O 101: -0.41 -0.47 -2.92; O 99: -2.90 -0.09 2.33; O 81: 0.92 2.78 1.57; O 150: -0.75 -3.11 2.04; In 22: 3.18 -1.25 -0.14; In 37: 1.19 -3.32 1.18; In 9: 1.08 -2.05 -2.71; Ga 44: -1.67 3.15 -0.72; O 71: -2.11 2.96 1.09; In 1: 1.62 3.38 -0.44; O 82: -0.64 -3.23 -2.23", "about_this_form": ["In r²SCAN this form's highest filled level lies over the conduction edge or within 0.3 eV of it, so in a larger cell the band may take its electrons.", "Its H is bonded as at charge +1, and metals nearby trap the two further electrons. Except in Ga-rich films with no In, such forms nearly always lie over their site's form at +1 in HSE06, even with the Fermi level at the conduction edge."], "atoms": [{"line": "O 1s of atom 129", "is": "the most changed O within 4 Å", "neighbours_(and_how_many_O_each_metal_has)": "Ga at 1.84 Å (3 O), Ga at 2.02 Å (5 O), In at 2.05 Å (5 O)", "from_the_defect_Å": 2.91, "in_the_perfect_film": "Ga at 1.89 Å (4 O), In at 2.10 Å (5 O), In at 2.18 Å (5 O), In at 2.44 Å (7 O)", "moved_from_there_Å": 1.79, "initial-state_shift_in_r²SCAN_eV": -0.22, "of_which_the_change_from_the_perfect_film_eV": -0.65, "shift_with_the_hole_eV": {"r²SCAN": -0.25, "LAK": -0.28, "HSE06": -0.31}}, {"line": "Ga 2p of atom 52", "is": "the nearest metal to an H on metal", "neighbours": "O at 1.84, 1.88 and 1.89 Å; H at 1.59 Å; nearest metal Ga at 2.88 Å", "from_the_defect_Å": 1.59, "in_the_perfect_film": "O at 1.83, 1.84, 1.88 and 1.89 Å; nearest metal In at 3.08 Å", "moved_from_there_Å": 0.19, "initial-state_shift_in_r²SCAN_eV": 0.4, "of_which_the_change_from_the_perfect_film_eV": 0.08, "shift_with_the_hole_eV": {"r²SCAN": 0.1, "LAK": 0.05, "HSE06": 0.08}}, {"line": "In 3d of atom 12", "is": "a metal with a share of the trapped electrons", "neighbours": "O at 2.15, 2.15 and 2.38 Å; nearest metal In at 3.22 Å", "from_the_defect_Å": 2.46, "in_the_perfect_film": "O at 2.06, 2.13, 2.13, 2.18 and 2.38 Å; nearest metal Ga at 3.08 Å", "moved_from_there_Å": 0.5, "s_electrons_gained_in_r²SCAN": 0.29, "initial-state_shift_in_r²SCAN_eV": -0.05, "of_which_the_change_from_the_perfect_film_eV": -0.51, "shift_with_the_hole_eV": {"r²SCAN": -0.98, "LAK": -0.98, "HSE06": -1.07}}], "other_atoms_within_4_Å": {"columns": "the atom (and its neighbours), its distance from the defect in Å, its initial-state shift in r²SCAN, and the change in that from the perfect film, in eV", "rows": ["In 41 (5 O and 1 H, was 6 O) 2.15 -0.11 0.44", "O 87 (In2Zn, was In3Zn) 2.57 -0.62 -0.21", "O 131 (InGa2Zn, was Ga2Zn) 2.73 0.40 -0.34", "O 108 (In2Ga, was In3Ga) 2.89 -0.04 0.04", "O 151 (In3Zn) 2.93 -0.50 -0.09", "O 147 (In3Ga) 2.94 -0.20 -0.08", "O 101 (In3Ga) 2.98 0.74 0.18", "O 99 (In3) 3.22 -0.25 -0.23", "O 81 (In4) 3.32 -0.19 0.06", "O 150 (In2Ga, was In3Ga) 3.34 0.32 -0.54", "In 22 (6 O) 3.42 -0.07 -0.24", "In 37 (6 O) 3.53 -0.19 -0.11", "In 9 (5 O) 3.57 -0.12 0.06", "Ga 44 (5 O, was 4 O) 3.63 -0.19 -0.15", "O 71 (In2Ga) 3.73 -0.27 -0.22", "In 1 (6 O) 3.77 0.06 -0.17", "O 82 (In3) 3.98 -0.51 0.02"]}, "initial-state_shifts_in_r²SCAN_of_the_cell's_97_O": {"mean_change_from_the_perfect_film_of_the_12_within_4_Å_eV": -0.17, "greatest_eV": {"here": 0.82, "at_the_same_sites_in_the_perfect_film": 0.86}, "number_over_+0.8_eV": {"here": 1, "at_the_same_sites_in_the_perfect_film": 3}}, "rough_addition_to_the_shifts_beside_the_defect_if_it_were_alone,_with_no_background_or_free_carriers,_as_a_point_charge_in_the_film's_calculated_static_permittivity_eV": -0.18, "mean_seconds_for_one_hole_on_16_vCPUs,_with_the_last_two_starting_from_r²SCAN's_orbitals": {"the start in PBEsol": 254, "r²SCAN": 419, "LAK": 557, "HSE06": 2684}, "run_times": ["r²SCAN ground state, with core levels and field gradients, in VASP, 2 runs (168 atoms): 529 to 891 s each on 16 vCPUs (AMD EPYC, Intel Xeon).", "single points with a core hole in r²SCAN, then LAK, then HSE06, in VASP, 3 runs (168 atoms): 2,999 to 4,561 s each on 16 vCPUs (AMD EPYC).", "LAK ground state, with core levels and field gradients, in VASP (168 atoms): 1,059 s on 16 vCPUs (AMD EPYC).", "HSE06 ground state, with core levels and field gradients, in VASP (168 atoms): 4,194 s on 16 vCPUs (AMD EPYC)."]}